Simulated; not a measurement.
{"formula": "RbTl2AsBr6", "space_group": "R-3", "property": "Bader charges", "method": {"name": "r²SCAN+rVV10, with Bader's analysis of the density", "program": "our DFT code", "known_error": "In our tests on over 100 crystals, our DFT code's and VASP's mean charges of an element differed by 0.01 e in the median, and by about 0.3 e at most, in perchlorates, where our DFT code's match a calculation with all the electrons."}, "notes": ["A Bader charge is not an oxidation state: in a salt it's usually smaller, and in an alloy it also counts how the atoms share the space.", "Our own script averages the atoms' charges, and gives any maximum of the density on a bond between two like atoms of a non-metal or metalloid to those atoms.", "The values leave out spin–orbit coupling.", "The remaining notes are on the crystal's structure and ground state.", "Without spin–orbit coupling, the gap in r²SCAN+rVV10 of a halide of Tl or Pb is typically about 10% too narrow.", "With spin–orbit coupling a gap in r²SCAN+rVV10 is usually too narrow, so it needn't be nearer the real one than the gap without."], "values": {"mean_charges_e": {"Rb": 0.84, "Tl": 0.7, "As": 1.09, "Br": -0.56}, "mean_basin_volumes_Å3": {"Rb": 28.9, "Tl": 36.0, "As": 15.6, "Br": 38.6}}, "structure": {"cell": {"a": 8.417, "c": 17.457}, "sites": [["Rb", "3a", 0, 0, 0], ["Tl", "6c", 0, 0, 0.2692], ["As", "3b", 0, 0, 0.5], ["Br", "18f", 0.03, 0.2712, 0.5874]], "relaxed_in": "r²SCAN+rVV10", "starting_structure": "a calculated one from the Alexandria database"}, "ground_state": {"method": "r²SCAN+rVV10", "program": "our DFT code", "energy_above_hull_meV_per_atom": 69, "magnetic_order": "none"}, "notes_on_the_results": {"notes": ["The basins leave out 3% of the cell, where the density is under 0.001 electrons per bohr³.", "The remaining notes are on the crystal's structure and ground state.", "The crystal's relaxation began in space group R3 with 10 atoms in the primitive cell, and ended within 0.03 Å of the higher symmetry of space group R-3."]}, "run_times": {"this_property": ["Our DFT code, r²SCAN+rVV10 single point with Bader charges (10 atoms, 5×5×5 k-mesh): 63 s on 4 vCPUs (Intel Xeon)."]}}